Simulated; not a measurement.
{"formula": "Sr2ZnRhO6", "space_group": "I4/m", "property": "orbital make-up of the electronic states", "method": {"name": "r²SCAN, with Löwdin's projections of the states", "program": "our DFT code", "known_error": "In our tests on 61 crystals, our DFT code and VASP agreed within 0.05 eV on a centre and 1 point on a share nine times in ten, but another choice of orbitals often changes a share by 10 to 60% of itself, and typically moves a centre by 0.1 eV, or by 0.3 for an early metal's d and 0.7 for a metal's p."}, "notes": ["Our DFT code projects the states on free atoms' orbitals, made orthogonal by Löwdin's method, and our own script averages over energy, so counts and shares are approximate.", "A shell's centre is the mean energy of the middle 80% of its filled states, over all its element's atoms, and its marks are the means around their 10% and 90% points. Its count includes its share of the bonds, so a formally empty shell has one too.", "What a shell has below the lowest energy that is counted, as in the 2s bands of N, O and F, is left out, so its count can be short.", "In our tests against measurement (in arXiv:1505.05245 and arXiv:2007.11150), r²SCAN put the d states of Zn and Cd 1.6 to 3.2 eV too high.", "Energies are from the valence-band top, and states are counted down to −12 eV, or −17 for Zn 3d. A shell may have gaps between its marks, so its centre is a mean and needn't be a level. Weight in a distant band can pull a mark far out, and the centre too.", "The shares of the highest filled and the lowest empty state are means over any states that are degenerate with them. Those within 0.3 eV can differ, since a flatter band nearby can outweigh that state.", "The rest of the states lies in shells that aren't named, such as most elements' outer s, or in no orbital, as between the atoms. Most metals' empty p shells aren't projected on, so their neighbours' counts and shares take in part of that weight.", "The empty d shell of Sr is projected on for the shares, and not for the counts.", "The d shell of Sr is wide enough to take in part of the neighbours' states, so its weight in the filled states can be too high.", "The remaining notes are on the crystal's structure and ground state.", "r²SCAN can choose the wrong magnetic order, or give one to a crystal that really has none."], "caution": "The crystal's structure or ground state is in some doubt; see the notes after the results.", "values": {"filled_shells": {"Zn 3d": {"electrons_per_atom": 9.9, "centre_eV": -4.61, "lower_mark_eV": -5.8, "upper_mark_eV": -2.1}, "Rh 4d": {"electrons_per_atom": 6.5, "centre_eV": -4.81, "lower_mark_eV": -6.4, "upper_mark_eV": -0.9}, "O 2p": {"electrons_per_atom": 5.1, "centre_eV": -2.23, "lower_mark_eV": -5.6, "upper_mark_eV": -0.4}}, "shares_within_0.3_eV_of_the_valence_band_top_percent": {"O 2p": 83, "Rh 4d": 9, "Zn 3d": 5, "Sr 4d": 2, "the rest": 2}, "shares_within_0.3_eV_of_the_conduction_band_bottom_percent": {"O 2p": 48, "Rh 4d": 45, "Sr 4d": 4, "Zn 3d": 1, "the rest": 3}, "shares_of_the_highest_filled_state_percent": {"O 2p": 68, "Rh 4d": 24, "Zn 3d": 3, "Sr 4d": 3, "the rest": 1}, "shares_of_the_lowest_empty_state_percent": {"Rh 4d": 48, "O 2p": 39, "Sr 4d": 5, "Zn 3d": 3, "the rest": 4}}, "structure": {"cell": {"a": 5.521, "c": 8.014}, "sites": [["Sr", "4d", 0, 0.5, 0.25], ["Zn", "2a", 0, 0, 0], ["Rh", "2b", 0, 0, 0.5], ["O", "4e", 0, 0, 0.2591], ["O", "8h", 0.2153, 0.2998, 0]], "relaxed_in": "r²SCAN", "starting_structure": "a calculated one from the Open Quantum Materials Database"}, "ground_state": {"method": "r²SCAN", "program": "our DFT code", "energy_above_hull_meV_per_atom": 0, "magnetic_order": "antiferromagnetic"}, "notes_on_the_results": {"notes": ["The remaining notes are on the crystal's structure and ground state.", "Without a U, the gap in r²SCAN of a compound with moments on an open d shell can be several times too narrow.", "The ground state leaves out spin–orbit coupling, which is strong on Rh, and can change or remove the moments, and with them the order and any gap."]}, "run_times": {"this_property": ["Our DFT code, r²SCAN single point with density of states, 2 runs (20 atoms, 144 k-points, 700-point k-mesh for the density of states, spin-polarised): 89 s to 2.1 min each on 16 vCPUs (Intel Xeon).", "Of these, the runs added for the analysis of the shells (methods run: r²SCAN) used 34 vCPU-minutes.", "Of these, the runs added for the analysis of the band edges (methods run: r²SCAN) used 24 vCPU-minutes.", "A calculation may also rest on runs that weren't added for it."]}}